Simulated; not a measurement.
{"formula": "KNaCu2Se2", "space_group": "P-3m1", "property": "effective masses", "method": {"name": "r²SCAN without spin–orbit coupling or phonons, as the bare bands' conductivity masses, averaged over each edge's carriers at 300 K", "program": "The DFT code and BoltzTraP2 26.3.1"}, "notes": ["A carrier's mass is the harmonic mean over directions.", "The distance to the next band is the least at one k-point, among the states within 0.1 eV of the edge.", "Spin–orbit coupling splits a degenerate valence top, and can make the holes' density-of-states mass lighter.", "The remaining notes are on the crystal's structure and ground state.", "r²SCAN puts Cu's and Ag's filled d levels too high, so such a compound's gap is typically 0.6 to 1.1 eV too narrow, and can close."], "caution": "Some of these results are doubtful; see the notes after them.", "structure": {"cell": {"a": 4.129, "c": 8.906}, "sites": [["K", "1a", 0, 0, 0], ["Na", "1b", 0, 0, 0.5], ["Cu", "2d", "1/3", "2/3", 0.2759], ["Se", "2d", "1/3", "2/3", 0.7287]], "relaxed_in": "r²SCAN", "starting_structure": "a calculated one from the Alexandria database"}, "values": {"electron_mass_mₑ": 0.13, "electron_masses_by_direction_mₑ": {"in the ab plane": 0.094, "along c": 0.43}, "electron_density_of_states_mass_mₑ": 0.15, "effective_density_of_conduction_states_at_300_K_per_cm3": 1.4e+18, "conduction_bottom_at": "Γ", "distance_to_the_next_conduction_band_eV": 0.89, "hole_mass_mₑ": 0.49, "hole_masses_by_direction_mₑ": {"in the ab plane": 0.33, "along c": 11}, "hole_density_of_states_mass_mₑ": 1.4, "effective_density_of_valence_states_at_300_K_per_cm3": 4.1e+19, "valence_top_at": "Γ", "distance_to_the_next_valence_band_eV": 0.0}, "ground_state": {"method": "r²SCAN", "program": "dft", "energy_above_hull_meV_per_atom": 31, "magnetic_order": "none"}, "notes_on_the_results": {"notes": ["Two bands meet at the valence top, to within 5 meV.", "The gap of these bands, 0.55 eV, is well under HSE06's with spin–orbit coupling, 1.25, so a light band's mass is probably too light."], "on_the_method": {"known_error": "These bands' gap is far from HSE06's, which our tests don't cover, and a light band's mass can then be off by a factor of two or more."}}, "run_times": {"this_property": ["r²SCAN single point with band energies, 4 runs (6 atoms, 243 k-points): from 12 s (bands at 58 k-points) to 15 s (bands at 86 k-points) on 4 vCPUs (Intel Xeon), summing to 54 s.", "r²SCAN single point with band energies, 2 runs (6 atoms, 243 k-points, bands at 320 k-points): 9 to 12 s each on 16 vCPUs (Intel Xeon).", "BoltzTraP2, band interpolation and Boltzmann transport (6 atoms, 5 bands, 359 irreducible k-points): 34 s on 4 vCPUs (AMD EPYC).", "Together these used 11 vCPU-minutes."]}}